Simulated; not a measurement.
{"formula": "BaHo2CuO5", "space_group": "Pnma", "property": "the electronic and static permittivities, Born charges and optical vibrations at Γ", "method": {"name": "the dielectric response, starting from the crystal as relaxed in PBE", "program": "Our DFT code and perhaps", "run_in": "PBE", "as_run": ["Our DFT code calculated the response to a field by perturbation theory in PBE, for the relaxed crystal, in its magnetic order and averaged over that order's domains."], "by_quantity": ["birefringence: PBE, of the electrons alone, at long wavelengths; in size", "refractive index: PBE, of the electrons alone, at long wavelengths"], "in_general": "Perturbation theory gives the electronic permittivity and, except in most magnets, the Born charges. Where it can't take the ground state's functional, another stands in. Harmonic vibrations give the ions' part. Against measurements, r²SCAN's electronic permittivity was typically 5% off (HSE06's 2%), at worst 31% high or 66% low, and the top frequency 3%. Across 120 crystals, r²SCAN's static permittivity was typically 4% off below 20, and 21% above. Our DFT code gives the electrons' response and force constants. A repeat uses VASP. Our own scripts take slopes where runs give only forces or Berry phases, impose symmetry and sum rules, find the modes, and apply Gonze and Lee's formulas.", "caveats": ["In our tests r²SCAN's ε∞ was 7% above measurement in GaAs, but 29% in Cu₂O, whose band edge has d states.", "Our PAW files hold the 4f electrons of Ho in the core, as those of a trivalent ion, so its 4f moments and levels are left out unless a method treats that shell by name."]}, "caution": "Some of these results are doubtful; see the notes after them.", "values": {"electronic_permittivity": 6.44, "static_permittivity": null, "refractive_index": 2.537, "birefringence": 0.526, "lowest_optical_vibration_at_Γ_in_cm⁻¹": null, "highest_vibration_at_Γ_without_the_longitudinal_shift_in_cm⁻¹": null, "highest_vibration_at_Γ_with_the_longitudinal_shift_in_cm⁻¹": null}, "structure": {"cell": {"a": 12.188, "b": 5.676, "c": 7.204}, "sites": [["Ba", "4c", 0.0952, 0.25, 0.068], ["Ho", "4c", 0.2131, 0.25, 0.6128], ["Ho", "4c", 0.4261, 0.25, 0.8966], ["Cu", "4c", 0.339, 0.25, 0.281], ["O", "4c", 0.4008, 0.25, 0.5841], ["O", "8d", 0.0683, 0.5052, 0.6605], ["O", "8d", 0.2279, 0.0033, 0.3553]], "relaxed_in": "PBE", "starting_structure": "a measured one from the Crystallography Open Database"}, "notes_on_the_results": {"notes": ["Our DFT code calculated the response to a field by perturbation theory in PBE, for the relaxed crystal, in its magnetic order and averaged over that order's domains.", "Electronic permittivity ε∞, with the ions held: 7.03 along a, 7.44 along b and 4.85 along c, with a mean of 6.44. Well below the gap and above the vibrations, the mean gives a refractive index of 2.537, and the birefringence is 0.526. In PBE, whose gaps are usually too narrow, the least direct gap is only 0.85 eV, so the index and the figures that follow from it may be too large. In our tests r²SCAN's ε∞ was 7% above measurement in GaAs, but 29% in Cu₂O, whose band edge has d states.", "Born charges in e, as means over directions, with their range over an element's sites: Ba +2.83, Ho +3.66 to +4.16, Cu +1.50, O −2.63 to −2.37.", "The run for the vibrations at Γ was stopped at our time limit, so neither they nor the static permittivity are given."], "on_the_method": {"caveats": ["In PBE, whose gaps are usually too narrow, the least direct gap is only 0.85 eV, so the index and the figures that follow from it may be too large."]}}, "run_times": {"this_calculation": ["Our DFT code, PBE DFPT Γ-point phonons, permittivity and Born charges with their ground state, unfinished (72 atoms, 32 k-points, spin-polarised): 15 h on 32 vCPUs (Intel Xeon).", "Our DFT code, PBE DFPT permittivity and Born charges with their ground state (72 atoms, 32 k-points, 144-point k-mesh for the field's response in a reduced basis, spin-polarised): 44 min on 32 vCPUs (AMD EPYC).", "Together these used 503 vCPU-hours."]}}